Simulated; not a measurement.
{"formula": "NiTeS", "space_group": "Pmn2_1", "property": "refractive index and optical absorption", "method": {"name": "r²SCAN by independent particles, moved to HSE06's gap, without excitons, local fields, phonons or spin–orbit coupling", "program": "dft", "known_error": "We have no test on magnets, and in our tests on 54 other crystals with direct gaps over 1.2 eV, it missed the refractive index measured below the gap by 3% on average."}, "notes": ["HSE06 can open a false gap in a magnetic chalcogenide, pnictide or intermetallic compound of V, Cr, Fe, Co or Ni that is really a metal, or make a real gap far too wide: in one of our tests three times the measured one.", "The onsets share the error of HSE06's gap. In our tests on 44 magnetic insulators of 3d metals, HSE06 missed the measured gap, mostly an edge of absorption, by 0.7 eV on average, and was usually too wide.", "The remaining notes are on the crystal's structure and ground state.", "A non-collinear magnetic order, of which none was calculated, may be lower.", "r²SCAN's large moments can open a gap in a chalcogenide or pnictide of Fe, Co or Ni that is really a metal, as FeSe is, though a real gap may also be over twice as wide.", "r²SCAN can choose the wrong magnetic order, or give one to a crystal that really has none."], "caution": "Some of these results are doubtful; see the notes after them.", "structure": {"cell": {"a": 3.787, "b": 5.052, "c": 6.106}, "sites": [["Ni", "2a", 0, 0.2177, 0], ["Te", "2a", 0, 0.4459, 0.3837], ["S", "2a", 0, 0.0524, 0.6228]], "relaxed_in": "r²SCAN", "starting_structure": "a calculated one from the Alexandria database"}, "values": {"refractive_index_at_long_wavelengths": 4.89, "electronic_permittivity": 23.9, "refractive_index_at_589_nm": 3.16, "refractive_index_at_589_nm_by_polarisation": {"along a": 2.76, "along b": 3.82, "along c": 2.91}, "birefringence_at_long_wavelengths": 0.48, "birefringence_at_589_nm": 1.072, "abbe_number": null, "onset_of_direct_absorption_at_1_per_μm_eV": 0.8, "onset_above_band_gap_eV": 0.06, "onset_of_direct_absorption_at_10_per_μm_eV": 0.92, "direct_absorption_at_589_nm_per_μm": 66, "efficiency_of_an_ideal_solar_cell_0.5_μm_thick_by_direct_absorption_percent": 23.8}, "ground_state": {"method": "r²SCAN", "program": "dft", "energy_above_hull_meV_per_atom": 112, "magnetic_order": "antiferromagnetic"}, "notes_on_the_results": {"notes": ["Every transition is moved up by 0.41 eV, which makes the least direct gap 0.75 eV, as in HSE06. That is also its band gap.", "The transition across r²SCAN's least direct gap is weak: its Kane energy 2|p|²/m is 0.19 eV, as a mean over polarisations (0.10 along a, 0.21 along b and 0.25 along c). The first transition at that point whose mean Kane energy is 1 eV or more lies 1.93 eV higher.", "The polarisations' onsets lie close together: their spread, from where one reaches 1 per μm to where all do, is 0.04 eV.", "Up to 8 eV, the mean ε₂, smoothed by 0.1 eV, has a peak of 26 at 1.5 eV.", "Light of 589 nm lies above the direct gap, so the index there is the real part of a complex one, which we haven't tested and which can change fast with the wavelength. The mean index doesn't rise from 656 nm to 486, where it is 4.28 and 3.08, so it has no Abbe number.", "Sunlight (AM1.5G) offers 57.8 mA/cm² above the band gap of 0.75 eV, of which a film 500 nm thick on a mirror, with no reflection at its front, absorbs 55.3. With only the radiative loss of a perfect absorber with that gap, a film's efficiency would be 23.8%. That is as uncertain as the absorption near the edge.", "The shift exceeds the gap that it corrects, so the strength of the absorption near the edge is uncertain. Where that absorption is strong, the index is uncertain too, even at long wavelengths. In a magnet one shift for all transitions is crude, and those within an ion's own shell, which colour many such crystals, are missing. Its magnetic order, with its orbitals, has less symmetry than the given structure, and so adds to any difference between polarisations. Domains, or warmth, would average that part out. If p, d or f levels of Te form a band edge, spin–orbit coupling mixes them, which can brighten a weak or forbidden transition, though not one that parity forbids.", "The order of its spins splits polarisations that the given structure makes alike, so the spread of the onsets is unsure, and the birefringence may owe something to that order.", "The remaining notes are on the crystal's structure and ground state.", "In its magnetic order, a distortion strains the crystal by up to 0.8% and shifts atoms by up to 0.06 Å, which is averaged out in the structure that is given."]}, "run_times": {"this_property": ["HSE06 single point with band energies, 3 runs (12 atoms, 36 k-points, spin-polarised): from 78 s (bands at 12 k-points) to 98 s (bands at 5 k-points) on 16 vCPUs (Intel Xeon), summing to 4.3 min.", "PBEsol+U single point, 6 runs (12 atoms, 12 k-points, spin-polarised): 10 to 16 s each on 4 vCPUs (Intel Xeon), summing to 85 s.", "PBEsol+U search for the lowest filling of the orbitals (12 atoms, 12 k-points, spin-polarised, light settings): 37 s on 4 vCPUs (Intel Xeon).", "r²SCAN single point with independent-particle optics (12 atoms, 160 k-points, 80-point k-mesh for the optics, 146 bands, k·p interpolation between the k-points, spin-polarised): 91 s on 16 vCPUs (Intel Xeon).", "r²SCAN single point with independent-particle optics (12 atoms, 160 k-points, 1 k-point for the optics, 35 empty bands, spin-polarised): 76 s on 16 vCPUs (Intel Xeon).", "Together these used 2.0 vCPU-hours."]}}